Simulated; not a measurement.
{"material": "amorphous Ga₅₀Zn₅₀ oxide", "nominal_atomic_percent": {"Ga": 22.22, "O": 55.56, "Zn": 22.22}, "how_its_cells_were_made": "The learned potential PET-MAD-S 1.6 cooled 6 melts of about 99 atoms (starting temperature 2900 to 3300 K) at 64 to 72 K/ps, with its pressure corrected to DFT's, to 45% of their starting temperature, and then to 300 K in a few ps. VASP, in r²SCAN+rVV10 without spin, then relaxed each glass's atoms and volume at 0 K. Springs kept the hot anions from pairing. So fast a quench leaves more disorder than a real glass has, and the composition may really crystallise or unmix.", "cells": 6, "density": {"method": "The volume that VASP's r²SCAN+rVV10 gave after the learned potential's quench.", "known_error": "It was 4% from the measured density (root mean square) in 45 oxide glasses and dense films.", "g_per_cm3": 5.32}, "thermal_conductivity": {"method": "Calculated by the harmonic theory of Allen and Feldman, in r²SCAN+rVV10 without spin, by our plane-wave PAW DFT code. That relaxed each cell's atoms again at its volume, to 0.003 eV/Å, and found its force constants by perturbation theory, at 500 eV and Γ. They were interpolated to 4×4×4 wavevectors, with the long-ranged forces of the Born charges. A mode's diffusivity sums its couplings to the others by the heat flux, and we gave that sum's delta function a Gaussian's standard deviation of 1 meV, which is four spacings of the lower half of the modes. The modes have Bose–Einstein statistics, and the structure is frozen at every temperature. Anharmonicity, the long free paths of sound waves, any electrons' heat and a film's interfaces are left out.", "known_error": "It usually reads low, and it failed its check on films. For about 55 bulk oxide glasses at room temperature, it gave a median 0.8 of the measured value, and 0.65 to 1.1 for eight in ten. About a quarter of those were measured as diffusivities, which we multiplied by our own heat capacities. For 19 oxide and nitride films the median was 0.8 too, but that range was 0.5 to 1.6, and it predicted the changes between one laboratory's films no better than assuming none. In–Zn and In–Ga–Zn oxides read 0.45 to 0.75, and no oxide of Hf or Zr could be checked. Other temperatures are nearly unchecked, and the cold values can be much lower still, as Si₃N₄'s was at 100 K.", "numerical_tests": "In tests on three to fourteen oxide cells each, other k-points, a higher cutoff or HSE06 moved the value at 300 K by under 2%. Twice the atoms moved Al₂O₃'s by 2%, and SiO₂'s by −1 ± 8%. VASP's force constants, with our own sum, agreed within 3% in two cells.", "at_300_k_w_per_m_k": 0.798, "its_standard_error_over_the_cells": 0.01, "by_cell_at_300_k_w_per_m_k": {"1": 0.824, "2": 0.756, "3": 0.801, "4": 0.795, "5": 0.818, "6": 0.797}, "thermal_diffusivity_at_300_k_mm2_per_s": 0.304, "by_temperature_w_per_m_k": {"100 K": 0.471, "150 K": 0.606, "200 K": 0.695, "250 K": 0.756, "300 K": 0.798, "400 K": 0.85, "500 K": 0.879, "600 K": 0.896}}, "minimum_thermal_conductivity": {"method": "Cahill and Pohl's formula, for comparison, with the speeds of sound from Voigt's averages of VASP's r²SCAN+rVV10 elastic constants. For those a learned potential proposed how the ions follow a strain.", "known_error": "For about 75 oxides and nitrides, the value at 300 K was a median 1.0 times the measured one, and 0.7 to 1.6 for eight in ten. Such cells' Young's moduli average about a fifth under the measured ones, so the speeds are probably a tenth low.", "longitudinal_and_transverse_speeds_km_per_s": [5.2, 2.67], "at_300_k_w_per_m_k": 0.98, "at_high_temperature_w_per_m_k": 1.1}, "thermodynamics": {"method": "Our harmonic sums over the same r²SCAN+rVV10 modes of our DFT code, at constant volume.", "known_error": "They weren't checked against measurements. They leave out anharmonicity, expansion, the glass transition and the configurational entropy.", "heat_capacity_j_per_g_k": {"100 K": 0.223, "150 K": 0.321, "200 K": 0.396, "250 K": 0.452, "300 K": 0.493, "400 K": 0.546, "500 K": 0.576, "600 K": 0.594}, "vibrational_entropy_at_300_k_j_per_k_and_mole_of_atoms": 21.3, "zero_point_energy_mev_per_atom": 65.0}, "vibrations": {"method": "Our sums over the same harmonic r²SCAN+rVV10 modes and Allen–Feldman diffusivities of our DFT code, with the cells pooled. A participation ratio is 1 where all atoms share a mode's energy equally.", "known_error": "They weren't checked against measurements. In four cells of various glasses, VASP's wavenumbers agreed within about 5 cm⁻¹ (root mean square). So small a cell describes the lowest band poorly, and overstates a localised mode's participation ratio.", "columns": ["per cent of the modes", "their mean diffusivity in mm²/s", "per cent of the conductivity at 300 K", "their mean participation ratio at Γ", "per cent of the infrared intensity at Γ, by the Born charges of every cell"], "by_wavenumber_per_cm": {"0 to 50": [1.6, 0.974, 6.5, 0.22, 0.1], "50 to 100": [9.1, 0.453, 17.5, 0.29, 1.2], "100 to 150": [12.3, 0.406, 20.8, 0.36, 2.4], "150 to 200": [10.3, 0.373, 15.4, 0.4, 3.2], "200 to 250": [8.5, 0.32, 10.5, 0.41, 4.3], "250 to 300": [7.6, 0.244, 6.9, 0.4, 4.7], "300 to 350": [6.8, 0.2, 4.8, 0.34, 8.0], "350 to 400": [5.3, 0.162, 2.8, 0.25, 9.3], "400 to 450": [4.3, 0.157, 2.1, 0.19, 11.6], "450 to 500": [5.0, 0.194, 2.7, 0.2, 14.6], "500 to 550": [5.7, 0.194, 2.9, 0.22, 11.8], "550 to 600": [6.0, 0.187, 2.6, 0.21, 9.6], "600 to 650": [5.3, 0.168, 1.9, 0.18, 7.4], "650 to 700": [4.9, 0.154, 1.5, 0.16, 5.9], "700 to 750": [4.6, 0.124, 1.0, 0.13, 4.1], "750 to 800": [2.1, 0.063, 0.2, 0.06, 1.4], "800 to 850": [0.5, 0.01, 0.0, 0.03, 0.4]}}, "dielectric_response": {"method": "Perturbation theory in r²SCAN+rVV10 by our DFT code, on a shifted 2×2×2 mesh, with the ions' part from the harmonic modes at Γ. One soft mode can dominate that part in a cell, so these are medians over every cell.", "known_error": "These weren't themselves checked against measurements. In 356 oxide cells both constants were a median 2% above those of a method in VASP, whose static constant erred by about 25% against measured oxides. That one was 1.6 to 1.8 times too high for five of nine films with much La or Zr, and only 0.4 to 0.6 of the four highest measured constants, those of Nb₂O₅, SrTa₂O₆, LaLuO₃ and a bismuth borate.", "electronic_dielectric_constant": 3.76, "static_dielectric_constant": 11.7, "mean_born_charges_e": {"Ga": 2.88, "O": -1.99, "Zn": 2.11}}, "run_times": ["r²SCAN+rVV10 relaxation, perturbation theory with a field and Allen–Feldman sums in our DFT code, 6 runs (99 atoms): 506 to 581 s each on 16 vCPUs (AMD EPYC)."]}